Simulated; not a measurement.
{"formula": "Pd2TiIn", "space_group": "Fm-3m", "property": "magnetic order and moments", "units": {"net spin moment": "μB per formula unit", "spin moment of Ti": "μB"}, "notes": ["An atom's calculated moment is the spin within a sphere whose radius is about 0.4 of its shortest bond. That isn't what is measured: in an ionic crystal it leaves out part of the ion's spin, a tenth in one test. So no difference from a measured moment is worked out.", "A ground state's magnetic order is among collinear orders.", "A ground state's net spin moment is of the spins alone.", "A ground state's spin moment of Ti is of the spin within an atomic sphere.", "A hybrid's magnetic order is among a few collinear orders from r²SCAN's search.", "The starting structure is a calculated one from the Materials Cloud three-dimensional crystals database, as copied in the data set Massive Atomic Diversity, with 4 atoms in the primitive cell.", "Each ground state has the lowest of a few collinear magnetic orders, which needn't be the real crystal's.", "A method without structure_from relaxed the crystal itself. Its time sums all of its runs on this crystal, with any search of magnetic orders. A method with structure_from starts from that ground state, whose runs its time leaves out, and so does one with relaxed_again_from, which then relaxes the crystal by its own method. Runs on elements and free atoms, which many crystals share, are mostly left out too. Machines differ, so like runs' times can differ severalfold. K-points are counted before symmetry."], "calculated": {"the local density approximation": [{"method": "LDA", "program": "our DFT code", "values": {"magnetic order": "none", "net spin moment": 0.0, "spin moment of Ti": 0.0}, "vCPU_hours": 0.13, "longest_run": "Our DFT code, LDA single point (8 atoms, 256 k-points, spin-polarised, light settings): 13 s on 4 vCPUs (Intel Xeon)"}], "GGAs": [{"method": "AM05", "program": "VASP 6.6.1", "values": {"magnetic order": "none", "net spin moment": 0.0, "spin moment of Ti": 0.0}}, {"method": "BLYP", "program": "our DFT code", "values": {"magnetic order": "none", "net spin moment": 0.0, "spin moment of Ti": 0.0}, "vCPU_hours": 0.12, "longest_run": "Our DFT code, BLYP single point (8 atoms, 256 k-points, spin-polarised, light settings): 12 s on 4 vCPUs (AMD EPYC)"}, {"method": "PBE", "program": "VASP 6.6.1", "values": {"magnetic order": "none", "net spin moment": 0.0, "spin moment of Ti": 0.0}}, {"method": "PBE", "program": "our DFT code", "values": {"magnetic order": "none", "net spin moment": 0.0, "spin moment of Ti": 0.0}, "vCPU_hours": 0.13, "longest_run": "Our DFT code, PBE relaxation (4 atoms, 8×8×8 k-mesh, spin-polarised, 5 steps): 10 s on 4 vCPUs (AMD EPYC)"}, {"method": "PBEsol", "program": "our DFT code", "values": {"magnetic order": "none", "net spin moment": 0.0, "spin moment of Ti": 0.0}, "vCPU_hours": 0.12, "longest_run": "Our DFT code, PBEsol relaxation (4 atoms, 15×15×15 k-mesh, 4 steps): 13 s on 4 vCPUs (AMD EPYC)"}, {"method": "PBEsol", "program": "VASP 6.6.1", "values": {"magnetic order": "none", "net spin moment": 0.0, "spin moment of Ti": 0.0}}, {"method": "revPBE", "program": "our DFT code", "values": {"magnetic order": "none", "net spin moment": 0.0, "spin moment of Ti": 0.0}, "vCPU_hours": 0.11, "longest_run": "Our DFT code, revPBE relaxation (4 atoms, 8×8×8 k-mesh, spin-polarised, 5 steps): 11 s on 4 vCPUs (Intel Xeon)"}, {"method": "RPBE", "program": "our DFT code", "values": {"magnetic order": "none", "net spin moment": 0.0, "spin moment of Ti": 0.0}, "vCPU_hours": 0.12, "longest_run": "Our DFT code, RPBE single point (8 atoms, 256 k-points, spin-polarised, light settings): 12 s on 4 vCPUs (AMD EPYC)"}], "GGAs with dispersion forces": [{"method": "BEEF-vdW", "program": "VASP 6.6.1", "values": {"magnetic order": "none", "net spin moment": 0.0, "spin moment of Ti": 0.0}}, {"method": "optB86b-vdW", "program": "VASP 6.6.1", "values": {"magnetic order": "none", "net spin moment": 0.0, "spin moment of Ti": 0.0}}, {"method": "optB88-vdW", "program": "VASP 6.6.1", "values": {"magnetic order": "none", "net spin moment": 0.0, "spin moment of Ti": 0.0}}, {"method": "PBE+D3", "program": "our DFT code", "values": {"magnetic order": "none", "net spin moment": 0.0, "spin moment of Ti": 0.0}, "vCPU_hours": 0.11, "longest_run": "Our DFT code, PBE+D3 relaxation (4 atoms, 15×15×15 k-mesh, 4 steps): 11 s on 4 vCPUs (AMD EPYC)"}, {"method": "rev-vdW-DF2", "program": "VASP 6.6.1", "values": {"magnetic order": "none", "net spin moment": 0.0, "spin moment of Ti": 0.0}}, {"method": "revPBE+D3", "program": "our DFT code", "values": {"magnetic order": "none", "net spin moment": 0.0, "spin moment of Ti": 0.0}, "vCPU_hours": 0.14, "longest_run": "Our DFT code, revPBE+D3 single point (8 atoms, 256 k-points, spin-polarised, light settings): 13 s on 4 vCPUs (Intel Xeon)"}, {"method": "rVV10", "program": "VASP 6.6.1", "values": {"magnetic order": "none", "net spin moment": 0.0, "spin moment of Ti": 0.0}}, {"method": "vdW-DF-cx", "program": "VASP 6.6.1", "values": {"magnetic order": "none", "net spin moment": 0.0, "spin moment of Ti": 0.0}}, {"method": "vdW-DF2", "program": "VASP 6.6.1", "values": {"magnetic order": "none", "net spin moment": 0.0, "spin moment of Ti": 0.0}}, {"method": "vdW-DF3-opt2", "program": "VASP 6.6.1", "values": {"magnetic order": "none", "net spin moment": 0.0, "spin moment of Ti": 0.0}}], "meta-GGAs": [{"method": "LAK", "program": "VASP 6.6.1", "values": {"magnetic order": "none", "net spin moment": 0.0, "spin moment of Ti": 0.0}}, {"method": "MS2", "program": "VASP 6.6.1", "values": {"magnetic order": "none", "net spin moment": 0.0, "spin moment of Ti": 0.0}}, {"method": "revTPSS", "program": "VASP 6.6.1", "values": {"magnetic order": "none", "net spin moment": 0.0, "spin moment of Ti": 0.0}}, {"method": "r²SCAN", "program": "our DFT code", "values": {"magnetic order": "none", "net spin moment": 0.0, "spin moment of Ti": 0.0}, "vCPU_hours": 0.14, "longest_run": "Our DFT code, r²SCAN single point (8 atoms, 256 k-points, spin-polarised, light settings): 13 s on 4 vCPUs (AMD EPYC)"}, {"method": "r²SCAN", "program": "VASP 6.6.1", "values": {"magnetic order": "none", "net spin moment": 0.0, "spin moment of Ti": 0.0}}, {"method": "r²SCAN", "program": "ABINIT 10.8.3", "values": {"magnetic order": "none", "net spin moment": 0.0, "spin moment of Ti": 0.0}}, {"method": "r²SCAN+D3", "program": "our DFT code", "values": {"magnetic order": "none", "net spin moment": 0.0, "spin moment of Ti": 0.0}, "vCPU_hours": 0.091, "longest_run": "Our DFT code, r²SCAN+D3 relaxation (4 atoms, 15×15×15 k-mesh, 4 steps): 16 s on 4 vCPUs (Intel Xeon)"}, {"method": "r²SCAN+D4", "program": "our DFT code", "values": {"magnetic order": "none", "net spin moment": 0.0, "spin moment of Ti": 0.0}, "vCPU_hours": 0.13, "longest_run": "Our DFT code, r²SCAN+D4 single point (8 atoms, 256 k-points, spin-polarised, light settings): 12 s on 4 vCPUs (AMD EPYC)"}, {"method": "r²SCAN+rVV10", "program": "our DFT code", "values": {"magnetic order": "none", "net spin moment": 0.0, "spin moment of Ti": 0.0}, "vCPU_hours": 0.11, "longest_run": "Our DFT code, r²SCAN+rVV10 relaxation (4 atoms, 8×8×8 k-mesh, spin-polarised, 4 steps): 14 s on 4 vCPUs (Intel Xeon)"}, {"method": "SCAN", "program": "VASP 6.6.1", "values": {"magnetic order": "none", "net spin moment": 0.0, "spin moment of Ti": 0.0}}], "hybrid functionals": [{"method": "B3LYP", "program": "our DFT code", "qualified_as": {"magnetic order": "its energy against the other sort of order wasn't established"}, "values": {"magnetic order": "ferromagnetic", "net spin moment": 0.77, "spin moment of Ti": 0.61}, "vCPU_hours": 2.5, "longest_run": "Our DFT code, B3LYP relaxation (4 atoms, 7×7×7 k-mesh, spin-polarised, 5 steps): 3.9 min on 16 vCPUs (AMD EPYC)"}, {"method": "HSE06", "program": "our DFT code", "qualified_as": {"magnetic order": "its energy against the other sort of order wasn't established"}, "values": {"magnetic order": "ferromagnetic", "net spin moment": 0.81, "spin moment of Ti": 0.6}, "vCPU_hours": 1.6, "longest_run": "Our DFT code, HSE06 relaxation (4 atoms, 7×7×7 k-mesh, spin-polarised, 4 steps): 2.3 min on 16 vCPUs (AMD EPYC)"}, {"method": "HSE06", "program": "VASP 6.6.1", "qualified_as": {"magnetic order": "its energy against the other sort of order wasn't established"}, "values": {"magnetic order": "ferromagnetic", "net spin moment": 0.72, "spin moment of Ti": 0.65}}, {"method": "HSE06+D3", "program": "our DFT code", "qualified_as": {"magnetic order": "its energy against the other sort of order wasn't established"}, "values": {"magnetic order": "ferromagnetic", "net spin moment": 0.69, "spin moment of Ti": 0.49}, "vCPU_hours": 2.0, "longest_run": "Our DFT code, HSE06+D3 relaxation (4 atoms, 7×7×7 k-mesh, spin-polarised, 5 steps): 3.6 min on 16 vCPUs (AMD EPYC)"}, {"method": "HSEsol", "program": "our DFT code", "qualified_as": {"magnetic order": "its energy against the other sort of order wasn't established"}, "values": {"magnetic order": "ferromagnetic", "net spin moment": 0.69, "spin moment of Ti": 0.48}, "vCPU_hours": 2.2, "longest_run": "Our DFT code, HSEsol relaxation (4 atoms, 7×7×7 k-mesh, spin-polarised, 5 steps): 2.4 min on 16 vCPUs (AMD EPYC)"}, {"method": "PBE0", "program": "our DFT code", "qualified_as": {"magnetic order": "its energy against the other sort of order wasn't established"}, "values": {"magnetic order": "ferromagnetic", "net spin moment": 1.26, "spin moment of Ti": 0.91}, "vCPU_hours": 2.6, "longest_run": "Our DFT code, PBE0 relaxation (4 atoms, 7×7×7 k-mesh, spin-polarised, 4 steps): 4.1 min on 16 vCPUs (Intel Xeon)"}, {"method": "r²SCAN0", "program": "our DFT code", "qualified_as": {"magnetic order": "its energy against the other sort of order wasn't established"}, "values": {"magnetic order": "ferromagnetic", "net spin moment": 1.26, "spin moment of Ti": 0.98}, "vCPU_hours": 2.4, "longest_run": "Our DFT code, r²SCAN0 relaxation (4 atoms, 7×7×7 k-mesh, spin-polarised, 4 steps): 4.4 min on 16 vCPUs (AMD EPYC)"}, {"method": "r²SCANh", "program": "our DFT code", "qualified_as": {"magnetic order": "its energy against the other sort of order wasn't established"}, "values": {"magnetic order": "ferromagnetic", "net spin moment": 0.69, "spin moment of Ti": 0.51}, "vCPU_hours": 2.3, "longest_run": "Our DFT code, r²SCANh relaxation (4 atoms, 7×7×7 k-mesh, spin-polarised, 4 steps): 5.0 min on 16 vCPUs (AMD EPYC)"}]}, "without_a_value": [{"methods": ["r²SCAN-L in VASP"], "why": "Our set-up doesn't run it."}, {"methods": ["OFR2 in VASP"], "why": "Our set-up doesn't run it."}]}